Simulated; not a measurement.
{"series": "Capture at the levels of Li_Ga–H_i in wurtzite GaN", "what_changes": "the charge", "about": "These values are gathered from the members' own records, and the series may have further members that aren't given here. A pair of members is compared in the methods that have both. The methods disagree on it if two put it in opposite orders, each by more than any stated margin, and it's otherwise too close to tell if one is within that margin. Signs are counted likewise. A percentage is null where the mean size is within the margin. Agreement between methods doesn't show that they're right.", "quantities": [{"quantity": "the level above the valence band, in eV", "methods_and_checks": ["DFT, in supercells of 120 to 224 sites, with the screened hybrid HSE06, r²SCAN with 1/ε∞ of exact exchange (DD-r²SCAN), the middle-range hybrid HISS and plain r²SCAN. Each has its own band edges and its own curves, along the line between the two charges' minima. A small v is a vacancy. HSE06's levels passed their lab check, missing 55 measured ones, mostly in Si, Ge and GaN, by 0.13 eV on average (10% of the gap), while HISS's and r²SCAN's failed it. HSE06's differences within a host missed by 0.14 eV, nearly their own mean size, its only three in oxides were about 0.4 eV too shallow, and no gate oxide or silicon nitride was checked."], "members": [{"member": "(+1/0)", "note": "Its own record has further notes.", "HSE06": 0.09, "DD-r²SCAN": 0.36, "HISS": 0.46}, {"member": "(0/-1)", "HSE06": 0.55, "DD-r²SCAN": 0.83, "HISS": 0.95, "r²SCAN": 0.21}], "agreement": {"margin": 0.03, "all methods": {"on_each_member's_sign": {"agree": 2, "disagree": 0}, "on_each_pair's_order": {"disagree": 0}}, "DD-r²SCAN against HSE06": {"on_each_member's_sign": {"agree": 2, "disagree": 0}, "on_each_pair's_order": {"disagree": 0}, "mean_difference": 0.275, "mean_absolute_difference_as_percent_of_the_mean_size": 85.9, "mean_absolute_difference_in_changes_between_members_as_percent_of_their_mean_size": 2.2}, "HISS against HSE06": {"on_each_member's_sign": {"agree": 2, "disagree": 0}, "on_each_pair's_order": {"disagree": 0}, "mean_difference": 0.385, "mean_absolute_difference_as_percent_of_the_mean_size": 120.3, "mean_absolute_difference_in_changes_between_members_as_percent_of_their_mean_size": 6.5}}}, {"quantity": "the mean of the two charges' relaxation energies, in eV", "methods_and_checks": ["DFT, in supercells of 120 to 224 sites, with the screened hybrid HSE06, r²SCAN with 1/ε∞ of exact exchange (DD-r²SCAN), the middle-range hybrid HISS and plain r²SCAN. Each has its own band edges and its own curves, along the line between the two charges' minima. A small v is a vacancy. These missed their lab check: 20 in HSE06, mostly in GaN, were too large by 0.17 eV on average (53% of their mean), as an offset and not a factor, though changes within a host were good to 28%."], "members": [{"member": "(+1/0)", "note": "Its own record has further notes. HSE06's and DD-r²SCAN's rest on an extended curve.", "HSE06": 0.59, "DD-r²SCAN": 0.68, "HISS": 0.8}, {"member": "(0/-1)", "note": "HSE06's, DD-r²SCAN's and r²SCAN's rest on an extended curve.", "HSE06": 0.59, "DD-r²SCAN": 0.66, "HISS": 0.8, "r²SCAN": 0.21}], "agreement": {"margin": 0.03, "all methods": {"on_each_member's_sign": {"agree": 2, "disagree": 0}, "on_each_pair's_order": {"agree": 0, "disagree": 0}}, "DD-r²SCAN against HSE06": {"on_each_member's_sign": {"agree": 2, "disagree": 0}, "on_each_pair's_order": {"agree": 0, "disagree": 0}, "mean_difference": 0.08, "mean_absolute_difference_as_percent_of_the_mean_size": 13.6, "mean_absolute_difference_in_changes_between_members_as_percent_of_their_mean_size": null}, "HISS against HSE06": {"on_each_member's_sign": {"agree": 2, "disagree": 0}, "on_each_pair's_order": {"agree": 0, "disagree": 0}, "mean_difference": 0.21, "mean_absolute_difference_as_percent_of_the_mean_size": 35.6, "mean_absolute_difference_in_changes_between_members_as_percent_of_their_mean_size": null}}}, {"quantity": "the classical barrier to capturing an electron, in eV, where the level is in the gap and the curves give one under 2.5", "methods_and_checks": ["DFT, in supercells of 120 to 224 sites, with the screened hybrid HSE06, r²SCAN with 1/ε∞ of exact exchange (DD-r²SCAN), the middle-range hybrid HISS and plain r²SCAN. Each has its own band edges and its own curves, along the line between the two charges' minima. A small v is a vacancy. These missed their lab check: half of 16 in HSE06 were 0.12 to 2.3 eV where the measured activation energy is under 0.09, so a high one doesn't show that the real capture is slow."], "members": [{"member": "(+1/0)", "note": "Its own record has further notes. HSE06's is 2.4 to over 2.5, by where the extension begins. HISS's rests on an extended curve. In HSE06 the range of the electron's barrier includes an extension from a point at which two orbitals seem to mix, which tends to be too high."}, {"member": "(0/-1)"}]}, {"quantity": "the classical barrier to capturing a hole, in eV, where the level is in the gap and the curves give one under 2.5", "methods_and_checks": ["DFT, in supercells of 120 to 224 sites, with the screened hybrid HSE06, r²SCAN with 1/ε∞ of exact exchange (DD-r²SCAN), the middle-range hybrid HISS and plain r²SCAN. Each has its own band edges and its own curves, along the line between the two charges' minima. A small v is a vacancy. These missed their lab check: half of 16 in HSE06 were 0.12 to 2.3 eV where the measured activation energy is under 0.09, so a high one doesn't show that the real capture is slow."], "members": [{"member": "(+1/0)", "note": "Its own record has further notes. HSE06's and DD-r²SCAN's rest on an extended curve.", "DD-r²SCAN": 0.03, "HISS": 0.03}, {"member": "(0/-1)", "note": "HSE06's, DD-r²SCAN's, HISS's and r²SCAN's rest on an extended curve.", "HSE06": 0.0, "DD-r²SCAN": 0.04, "HISS": 0.02, "r²SCAN": 0.0}]}]}